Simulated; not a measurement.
{"formula": "LiAuF6", "space_group": "R-3", "property": "Seebeck coefficient against doping and temperature", "of": {"carriers": "electrons"}, "method": {"name": "Boltzmann equation at a constant relaxation time, on HSE06's bands with spin–orbit coupling, as our own script fitted them to its levels and r²SCAN's", "program": "The DFT code and BoltzTraP2 26.3.1", "known_error": "In our only tests with gaps over 1 eV in r²SCAN, on three oxides and TiCoSb, whose gaps reach 2.2 eV, it fell short of all 14 measured coefficients, typically by a third."}, "notes": ["BoltzTraP2 interpolated the bands from 136 k-points that symmetry leaves distinct, and misses further points near the edges by about 1 meV.", "Each mass is that of one parabolic band with as many electrons and the same conductivity or Seebeck coefficient.", "The values without an axis are for grains of all orientations side by side.", "While one sign of carrier conducts, the coefficient depends on how the relaxation time changes with energy, and not on its length. The second set of values has scattering in proportion to the density of states, which in doped crystals missed measurements by more, nearly always falling short, and sometimes had the wrong sign.", "Doping only moves the Fermi level in the static crystal's bands, which is crude at 10²¹ per cm³. Phonon drag and polarons are left out, and whether the crystal can be so doped or so heated isn't calculated.", "The remaining notes are on the crystal's structure and ground state.", "In our tests on compounds of Rh, Ir, Pd, Pt or Au with oxygen or a halogen, the gap in r²SCAN was typically 30 to 50% narrower than HSE06's, which may itself be too wide."], "caution": "Some of these results are doubtful; see the notes after them.", "structure": {"cell": {"a": 4.961, "c": 13.644}, "sites": [["Li", "3a", 0, 0, 0], ["Au", "3b", 0, 0, 0.5], ["F", "18f", 0.0125, 0.3615, 0.248]], "relaxed_in": "r²SCAN", "starting_structure": "a calculated one from the Materials Project"}, "values": {"net_doping_per_cm3": [1e+18, 1e+19, 1e+20, 1e+21], "seebeck_coefficient_microvolt_per_K": {"300 K": [-850, -651, -453, -253], "600 K": [-887, -688, -490, -290], "900 K": [-901, -703, -504, -304]}, "seebeck_coefficient_with_scattering_by_density_of_states_microvolt_per_K": {"300 K": [-840, -642, -444, -247], "600 K": [-890, -692, -493, -294], "900 K": [-904, -705, -507, -307]}, "seebeck_coefficient_by_axis_microvolt_per_K": {"a": {"300 K": [-843, -644, -446, -246], "600 K": [-880, -682, -483, -284], "900 K": [-896, -698, -499, -299]}, "c": {"300 K": [-855, -656, -458, -258], "600 K": [-891, -693, -494, -295], "900 K": [-904, -706, -507, -308]}}, "conductivity_over_relaxation_time_1e18_per_ohm_m_s": {"300 K": [0.0032, 0.032, 0.32, 3.1], "600 K": [0.0021, 0.021, 0.21, 2.1], "900 K": [0.0016, 0.016, 0.16, 1.5]}, "conductivity_over_relaxation_time_by_axis_1e18_per_ohm_m_s": {"a": {"300 K": [0.0021, 0.021, 0.21, 2.0], "600 K": [0.0013, 0.013, 0.13, 1.2], "900 K": [0.00092, 0.0092, 0.092, 0.89]}, "c": {"300 K": [0.0056, 0.056, 0.56, 5.4], "600 K": [0.0038, 0.038, 0.38, 3.7], "900 K": [0.0028, 0.028, 0.28, 2.8]}}, "fermi_level_above_the_conduction_band_bottom_eV": {"300 K": [-0.21, -0.15, -0.09, -0.03], "600 K": [-0.46, -0.34, -0.22, -0.1], "900 K": [-0.72, -0.55, -0.37, -0.19]}, "conductivity_mass_in_electron_masses": {"300 K": [8.7, 8.7, 8.7, 9.0], "600 K": [13, 13, 13, 14], "900 K": [18, 18, 18, 19]}, "seebeck_mass_in_electron_masses": {"300 K": [16, 16, 16, 15], "600 K": [11, 10, 10, 10], "900 K": [7.8, 7.8, 7.8, 7.6]}, "highest_power_factor_over_relaxation_time_1e10_W_per_m_K2_s": {"300 K": 20, "600 K": 17, "900 K": 14}, "doping_at_that_power_factor_per_cm3": {"300 K": 1e+21, "600 K": 1e+21, "900 K": 1e+21}, "seebeck_coefficient_at_that_power_factor_microvolt_per_K": {"300 K": -253, "600 K": -290, "900 K": -304}, "gap_of_these_bands_eV": 4.29}, "ground_state": {"method": "r²SCAN", "program": "dft", "energy_above_hull_meV_per_atom": 0, "magnetic_order": "none"}, "notes_on_the_results": {"notes": ["The electrons are so heavy that they may hop rather than move in bands, which the calculation assumes.", "The bands are r²SCAN's, corrected by a fit to HSE06's own levels at 59 k-points. Near the edges the fit misses a point that is left out of it by about 1 meV, on average.", "The bands have a gap of 4.29 eV, against a gap of 2.64 eV in r²SCAN with spin–orbit coupling.", "Within 0.3 eV of their bottom, the conduction bands have minima at the zone-boundary point k = (0.5, 0, 0.5) (3 valleys). Here k is in the reciprocal axes of the conventional cell. Valleys with a barrier of under 15 meV between them count as one.", "The highest power factor is sought among the dopings of 10¹⁷ to 10²¹ per cm³ that give the coefficient the carriers' own sign, and leave the Fermi level within 0.5 eV of the gap. At 300, 600 and 900 K it is still rising at one of those limits."]}, "run_times": {"this_property": ["r²SCAN+SOC single point with band energies, 3 runs (8 atoms, 98 k-points): from 8 s (bands at 74 k-points) to 13 s (bands at 44 k-points) on 16 vCPUs (AMD EPYC), summing to 29 s.", "r²SCAN+SOC single point with band energies (8 atoms, 98 k-points, bands at 14 k-points): 9 s on 4 vCPUs (AMD EPYC).", "Gaussian-process model of a hybrid's correction to the bands, 3 runs: 1 s each on 4 vCPUs (AMD EPYC), summing to 3 s.", "HSE06+SOC single point with band energies, 2 runs (8 atoms, 4×4×4 k-mesh, light settings): 55 s (bands at 25 k-points) and 68 s (bands at 20 k-points) on 16 vCPUs (AMD EPYC).", "BoltzTraP2, band interpolation and Boltzmann transport (8 atoms, 7 bands, 136 irreducible k-points): 6 s on 4 vCPUs (AMD EPYC).", "BoltzTraP2, band interpolation and search for valleys (8 atoms, 7 bands, 136 irreducible k-points): 3 s on 4 vCPUs (AMD EPYC).", "Together these used 42 vCPU-minutes."]}}